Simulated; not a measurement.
{"formula": "Ge4SeS3", "space_group": "P-1", "property": "Seebeck coefficient against doping and temperature", "of": {"carriers": "holes"}, "method": {"name": "Boltzmann equation at a constant relaxation time, on r²SCAN's bands with spin–orbit coupling and without rVV10", "program": "The DFT code and BoltzTraP2 26.3.1", "known_error": "In our only tests with gaps over 1 eV in r²SCAN, on three oxides and TiCoSb, whose gaps reach 2.2 eV, it fell short of all 14 measured coefficients, typically by a third. Our checks add no k-points between the lines that a note describes, so a value can occasionally be off by several times what they show, above all where many bands cross near an edge, as in a supercell."}, "notes": ["Each mass is that of one parabolic band with as many holes and the same conductivity or Seebeck coefficient.", "The values without an axis are for grains of all orientations side by side. In so low a symmetry the axes are the conductivity's principal ones, which are found anew at each doping and temperature.", "While one sign of carrier conducts, the coefficient depends on how the relaxation time changes with energy, and not on its length. The second set of values has scattering in proportion to the density of states, which in doped crystals missed measurements by more, nearly always falling short, and sometimes had the wrong sign.", "Doping only moves the Fermi level in the static crystal's bands, which is crude at 10²¹ per cm³. Phonon drag and polarons are left out, and whether the crystal can be so doped or so heated isn't calculated.", "The remaining notes are on the crystal's structure and ground state.", "The gap in r²SCAN+rVV10 is typically 20 to 30% too narrow, by our tests."], "caution": "Some of these results are doubtful; see the notes after them.", "values": {"net_doping_per_cm3": [1e+18, 1e+19, 1e+20, 1e+21], "seebeck_coefficient_microvolt_per_K": {"300 K": [520, 323, 146, 65], "600 K": [637, 440, 253, 113], "900 K": [687, 510, 318, 148]}, "seebeck_coefficient_with_scattering_by_density_of_states_microvolt_per_K": {"300 K": [475, 279, 101, 33], "600 K": [558, 360, 170, 57], "900 K": [601, 421, 228, 85]}, "seebeck_coefficient_by_axis_microvolt_per_K": {"best conducting": {"300 K": [512, 316, 138, 56], "600 K": [619, 422, 234, 100], "900 K": [664, 490, 297, 134]}, "second": {"300 K": [523, 327, 150, 89], "600 K": [642, 464, 293, 138], "900 K": [733, 549, 354, 168]}, "third": {"300 K": [539, 342, 164, 50], "600 K": [673, 456, 252, 103], "900 K": [679, 506, 312, 142]}}, "conductivity_over_relaxation_time_1e18_per_ohm_m_s": {"300 K": [0.028, 0.28, 2.8, 26], "600 K": [0.027, 0.27, 2.7, 25], "900 K": [0.026, 0.26, 2.6, 24]}, "conductivity_over_relaxation_time_by_axis_1e18_per_ohm_m_s": {"best conducting": {"300 K": [0.049, 0.49, 4.7, 34], "600 K": [0.043, 0.43, 4.2, 32], "900 K": [0.038, 0.37, 3.6, 30]}, "second": {"300 K": [0.019, 0.19, 2.0, 24], "600 K": [0.019, 0.19, 2.0, 25], "900 K": [0.022, 0.22, 2.3, 25]}, "third": {"300 K": [0.015, 0.16, 1.7, 19], "600 K": [0.019, 0.19, 1.9, 17], "900 K": [0.018, 0.18, 1.8, 16]}}, "undoped_seebeck_coefficient_microvolt_per_K": {"600 K": -552, "900 K": -372}, "undoped_seebeck_coefficient_with_scattering_by_density_of_states_microvolt_per_K": {"600 K": -468, "900 K": -306}, "undoped_seebeck_coefficient_by_axis_microvolt_per_K": {"best conducting": {"600 K": -594, "900 K": -420}, "second": {"600 K": -611, "900 K": -445}, "third": {"600 K": -347, "900 K": -155}}, "undoped_conductivity_over_relaxation_time_1e18_per_ohm_m_s": {"600 K": 5.1e-05, "900 K": 0.0061}, "undoped_conductivity_over_relaxation_time_by_axis_1e18_per_ohm_m_s": {"best conducting": {"600 K": 8.7e-05, "900 K": 0.0096}, "second": {"600 K": 3.8e-05, "900 K": 0.0048}, "third": {"600 K": 2.8e-05, "900 K": 0.0038}}, "undoped_carriers_of_each_sign_per_cm3": {"600 K": 550000000000000.0, "900 K": 7e+16}, "fermi_level_below_the_valence_band_top_eV": {"300 K": [-0.09, -0.03, 0.05, 0.22], "600 K": [-0.24, -0.12, 0.01, 0.21], "900 K": [-0.42, -0.24, -0.06, 0.18]}, "conductivity_mass_in_electron_masses": {"300 K": [1.0, 1.0, 1.0, 1.1], "600 K": [1.0, 1.0, 1.0, 1.1], "900 K": [1.1, 1.1, 1.1, 1.2]}, "seebeck_mass_in_electron_masses": {"300 K": [1.2, 1.2, 1.3, 2.2], "600 K": [1.5, 1.5, 1.6, 2.1], "900 K": [1.8, 1.8, 1.8, 2.0]}, "highest_power_factor_over_relaxation_time_1e10_W_per_m_K2_s": {"300 K": 12, "600 K": 32, "900 K": 52}, "doping_at_that_power_factor_per_cm3": {"300 K": 8e+20, "600 K": 9e+20, "900 K": 1e+21}, "seebeck_coefficient_at_that_power_factor_microvolt_per_K": {"300 K": 76, "600 K": 118, "900 K": 148}, "with_a_coefficient_of_at_least_100_microvolt_per_K": {"highest_power_factor_over_relaxation_time_1e10_W_per_m_K2_s": {"300 K": 7.5}, "doping_at_that_power_factor_per_cm3": {"300 K": 3e+20}, "seebeck_coefficient_at_that_power_factor_microvolt_per_K": {"300 K": 100}}, "gap_of_these_bands_eV": 1.26}, "structure": {"cell": {"a": 5.772, "b": 5.772, "c": 11.264, "alpha": 101.97, "beta": 101.65, "gamma": 101.43}, "sites": [["Ge", "2i", 0.114, 0.2517, 0.117], ["Ge", "2i", 0.2436, 0.624, 0.6295], ["Ge", "2i", 0.2426, 0.8628, 0.3712], ["Ge", "2i", 0.3783, 0.2492, 0.8776], ["Se", "2i", 0.2989, 0.2984, 0.3498], ["S", "2i", 0.194, 0.2135, 0.6569], ["S", "2i", 0.2077, 0.6945, 0.1495], ["S", "2i", 0.2967, 0.8087, 0.8512]], "relaxed_in": "r²SCAN+rVV10", "starting_structure": "an ordered model of a disordered alloy, made by putting other elements into a structure from the Materials Project or the Crystallography Open Database and relaxing it with the learned potential PET-OMat"}, "ground_state": {"method": "r²SCAN+rVV10", "program": "dft", "energy_above_hull_meV_per_atom": 27, "magnetic_order": "none"}, "notes_on_the_results": {"notes": ["The undoped crystal's own electrons and holes change the coefficient by 10 μV/K or more up to 10¹⁸ per cm³ at 900 K, and the second set's often at heavier doping and lower temperature too. Those values hang on the gap, and on giving electrons and holes the same relaxation time. r²SCAN usually makes a gap too narrow. HSE06 gives these bands a gap of 1.60 eV.", "The bands have a gap of 1.26 eV, against a gap of 1.27 eV without spin–orbit coupling.", "Within 0.3 eV of their top, the valence bands have maxima at Γ (one valley), at a point near k = (−0.35, 0.28, 0.03) (2 valleys, 0.15 eV lower) and at a point near k = (0.44, −0.44, 0.36) (2 valleys, 0.17 eV lower). Here k is in the reciprocal axes of the conventional cell. Valleys with a barrier of under 15 meV between them count as one. Where two bands cross, the interpolation can make the crossing look like a valley.", "The sums count the calculated bands' states within 1.2 eV of the band edges, with BoltzTraP2's limit on the Fermi function's argument (fd._FD_XMAX) set to 60. For the second set, our script finds the mean squared velocity at each energy in bins of 0.005 meV, on up to eight randomly shifted k-meshes.", "BoltzTraP2 interpolated the bands from 1,924 k-points that symmetry leaves distinct, and misses further points near the edges by about 4 meV. The crystal's lattice planes lie up to 10.7 Å apart, so each k-point near a band edge was put on a line of 12 across the zone, at right angles to those planes. As a check, the sums were repeated with lines of half as many, and with a Fourier series that is smoother from one line to the next, each time with other random shifts. That changes the given tables of Seebeck coefficients and conductivities by 5% or less, with a coefficient's size taken as at least 86 μV/K and at most 500.", "The undoped values hang on the gap, and the coefficient above all on the assumption that electrons and holes have the same relaxation time. At 600 and 900 K they hold only for a perfect crystal, since a real one's defects can outnumber so few carriers. At 300 K so few carriers cross the gap that they aren't given.", "The highest power factor is sought among the dopings of 10¹⁷ to 10²¹ per cm³ that give the coefficient the carriers' own sign, and leave the Fermi level within 0.5 eV of the gap. At 900 K it is still rising at one of those limits. At 300 K its coefficient is under 100 μV/K in size, so the carriers' own conduction of heat would leave a poor thermoelectric."]}, "run_times": {"this_property": ["r²SCAN single point, 2 runs (16 atoms): 17 s (32 k-points) and 72 s (120 k-points) on 4 vCPUs (Intel Xeon).", "r²SCAN single point with band energies (16 atoms, 32 k-points, bands at 139 k-points): 3 s on one H100 GPU.", "r²SCAN single point with band energies, 2 runs (16 atoms, 32 k-points): 23 s (bands at 15 k-points) and 28 s (bands at 52 k-points) on 4 vCPUs (Intel Xeon 6975P-C).", "r²SCAN+SOC single point with band energies, 12 runs (16 atoms, 32 k-points): from 51 s (bands at 61 k-points) to 3.8 min (bands at 191 k-points) on 16 vCPUs, summing to 25 min.", "BoltzTraP2, band interpolation and Boltzmann transport, 3 runs (16 atoms, 13 bands): from 24 s (1,567 irreducible k-points) to 26 s (1,924 irreducible k-points) on 4 vCPUs (AMD EPYC), summing to 74 s.", "BoltzTraP2, band interpolation and search for valleys (16 atoms, 13 bands, 595 irreducible k-points): 6 s on 4 vCPUs (AMD EPYC).", "Together these used 7.0 vCPU-hours and 3 s of an H100."]}}